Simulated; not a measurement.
{"formula": "NaScVBr6", "space_group": "P-31c", "property": "refractive index and optical absorption", "method": {"name": "r²SCAN+U+rVV10 by independent particles, moved to HSE06's gap, without excitons, local fields, phonons or spin–orbit coupling", "program": "dft", "known_error": "We have no test on magnets, and in our tests on 54 other crystals with direct gaps over 1.2 eV, it missed the refractive index measured below the gap by 3% on average."}, "notes": ["In a magnet one shift for all transitions is crude, and those within an ion's own shell, which colour many such crystals, are missing.", "The onsets share the error of HSE06's gap. In our tests on 44 magnetic insulators of 3d metals, HSE06 missed the measured gap, mostly an edge of absorption, by 0.7 eV on average, and was usually too wide.", "Coordinates of k are in the reciprocal axes of the conventional cell.", "The remaining notes are on the crystal's structure and ground state.", "In our tests on five chlorides and bromides, the gap in r²SCAN with a U was up to 1.5 eV too narrow.", "r²SCAN+U+rVV10 can choose the wrong magnetic order, or give one to a crystal that really has none."], "caution": "The crystal's structure or ground state is in some doubt; see the notes after the results.", "structure": {"cell": {"a": 6.725, "c": 12.827}, "sites": [["Na", "2b", 0, 0, 0], ["Sc", "2c", "1/3", "2/3", 0.25], ["V", "2d", "2/3", "1/3", 0.25], ["Br", "12i", 0.0003, 0.3553, 0.6321]], "relaxed_in": "r²SCAN+U+rVV10 (U = 1 eV on V)", "starting_structure": "a calculated one from the Alexandria database"}, "values": {"refractive_index_at_long_wavelengths": 1.91, "electronic_permittivity": 3.63, "refractive_index_at_589_nm": 1.96, "refractive_index_at_589_nm_by_polarisation": {"across c": 1.98, "along c": 1.93}, "birefringence_at_long_wavelengths": 0.037, "birefringence_at_589_nm": 0.047, "abbe_number": 20, "onset_of_direct_absorption_at_1_per_μm_eV": 3.24, "onset_above_band_gap_eV": 0.09, "onset_of_direct_absorption_at_10_per_μm_eV": 3.38, "direct_absorption_at_589_nm_per_μm": 0, "efficiency_of_an_ideal_solar_cell_0.5_μm_thick_by_direct_absorption_percent": 1.7}, "ground_state": {"method": "r²SCAN+U+rVV10", "program": "dft", "energy_above_hull_meV_per_atom": 14, "magnetic_order": "ferromagnetic", "kind_of_order_is_decided_in_this_method": false}, "notes_on_the_results": {"notes": ["Every transition is moved up by 1.04 eV, which makes the least direct gap 3.23 eV, as in HSE06. The band gap in HSE06 is 3.15 eV, and without a phonon or the flip of a spin nothing is absorbed between the two.", "The transition across r²SCAN+U+rVV10's least direct gap, at a point near k = (0.54, −0.08, 0.47), is forbidden or nearly so: its Kane energy 2|p|²/m is under 0.01 eV. The first transition at that point whose mean Kane energy is 1 eV or more lies 1.65 eV higher.", "The polarisations' onsets lie close together: their spread, from where one reaches 1 per μm to where all do, is 0.02 eV.", "Up to 10 eV, the mean ε₂, smoothed by 0.1 eV, has peaks of 0.90 at 3.4 eV, 2.9 at 5.0 eV, 3.2 at 6.2 eV and 4.5 at 7.1 eV.", "Sunlight (AM1.5G) offers 1.2 mA/cm² above the band gap of 3.15 eV, of which a film 500 nm thick on a mirror, with no reflection at its front, absorbs 0.7 by direct transitions. With only the radiative loss of a perfect absorber with that gap, a film's efficiency would be 1.7%.", "The remaining notes are on the crystal's structure and ground state.", "The magnetic order is undecided, since the lowest states are too close to rank with confidence."]}, "run_times": {"this_property": ["HSE06 single point with band energies (18 atoms, 18 k-points, bands at 4 k-points, spin-polarised): 87 s on 16 vCPUs (Intel Xeon).", "r²SCAN+U+rVV10 single point with independent-particle optics (18 atoms, 108 k-points, 188 bands, k·p interpolation between the k-points, spin-polarised): 2.3 min on 16 vCPUs (Intel Xeon).", "r²SCAN+U+rVV10 single point with independent-particle optics (18 atoms, 108 k-points, 1 k-point for the optics, 53 empty bands, spin-polarised): 49 s on 16 vCPUs (Intel Xeon).", "Together these used 73 vCPU-minutes."]}}